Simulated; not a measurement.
{"formula": "CsRb2TeF", "space_group": "P4/mmm", "property": "refractive index and optical absorption", "method": {"name": "r²SCAN+rVV10 by independent particles, moved to HSE06's gap, without excitons, local fields, phonons or spin–orbit coupling", "program": "dft", "known_error": "In our tests on 54 crystals with direct gaps over 1.2 eV, it missed the refractive index measured below the gap by 3% on average, while Abbe numbers were about a quarter too high, and absorption near the edge was often only half the measured."}, "notes": ["If p, d or f levels of Te form a band edge, spin–orbit coupling mixes them, which can shrink the spread between polarisations.", "The onsets share the error of HSE06's gap. In our tests on 150 semiconductors to which it gave 1 to 4 eV, HSE06 missed the measured gap by 0.3 eV on average, and was up to about 1 eV too narrow in ionic ones.", "The remaining notes are on the crystal's structure and ground state.", "The gap in r²SCAN+rVV10 is typically 20 to 30% too narrow, by our tests.", "With spin–orbit coupling a gap in r²SCAN+rVV10 is usually too narrow, so it needn't be nearer the real one than the gap without."], "caution": "Some of these results are doubtful; see the notes after them.", "structure": {"cell": {"a": 5.55, "c": 5.658}, "sites": [["Cs", "1a", 0, 0, 0], ["Rb", "2e", 0, 0.5, 0.5], ["Te", "1c", 0.5, 0.5, 0], ["F", "1b", 0, 0, 0.5]], "relaxed_in": "r²SCAN+rVV10", "starting_structure": "a calculated one from the Alexandria database"}, "values": {"refractive_index_at_long_wavelengths": 1.93, "electronic_permittivity": 3.74, "refractive_index_at_589_nm": 2.04, "refractive_index_at_589_nm_by_polarisation": {"across c": 2.04, "along c": 2.05}, "birefringence_at_long_wavelengths": 0.006, "birefringence_at_589_nm": 0.015, "abbe_number": 11, "onset_of_direct_absorption_at_1_per_μm_eV": 3.09, "onset_above_band_gap_eV": 0.13, "onset_of_direct_absorption_at_10_per_μm_eV": 3.68, "direct_absorption_at_589_nm_per_μm": 0, "efficiency_of_an_ideal_solar_cell_0.5_μm_thick_by_direct_absorption_percent": 4.0}, "ground_state": {"method": "r²SCAN+rVV10", "program": "dft", "energy_above_hull_meV_per_atom": 14, "magnetic_order": "none"}, "notes_on_the_results": {"notes": ["Every transition is moved up by 0.32 eV, which makes the least direct gap 2.96 eV, as in HSE06. That is also its band gap.", "The transition across r²SCAN+rVV10's least direct gap, at Γ, is allowed: its Kane energy 2|p|²/m is 2.07 eV, as a mean over polarisations (3.1 across c and 0.00 along c). That is summed over the 2 transitions within about 0.03 eV of the lowest.", "Some polarisation reaches 1 per μm at 3.02 eV, and at 3.12 eV all of them do, a spread of 0.10 eV. By axis, it is first reached at 3.02 eV across c and 3.12 eV along c.", "Up to 10 eV, the mean ε₂, smoothed by 0.1 eV, has peaks of 6.7 at 5.0 eV and 2.0 at 8.1 eV.", "Sunlight (AM1.5G) offers 2.1 mA/cm² above the band gap of 2.96 eV, of which a film 500 nm thick on a mirror, with no reflection at its front, absorbs 1.6. With only the radiative loss of a perfect absorber with that gap, a film's efficiency would be 4.0%.", "Spin–orbit coupling, which is left out, narrows the least direct gap by 0.26 eV, and may move the onsets by as much. The Abbe number would be lower, with the edge so near to blue light."]}, "run_times": {"this_property": ["HSE06 single point with band energies (5 atoms, 54 k-points, bands at 2 k-points): 5 s on 16 vCPUs (AMD EPYC).", "r²SCAN+rVV10 single point with independent-particle optics (5 atoms, 5×5×5 k-mesh, 56 bands, k·p interpolation between the k-points): 22 s on 4 vCPUs (Intel Xeon).", "r²SCAN+rVV10 single point with independent-particle optics (5 atoms, 5×5×5 k-mesh, 1 k-point for the optics, 13 empty bands): 14 s on 4 vCPUs (Intel Xeon).", "Together these used 3.7 vCPU-minutes."]}}